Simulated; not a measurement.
{"formula": "Sn(SO3)2", "space_group": "P2_1/c", "property": "point defect", "of": {"defect": "interstitial Sn"}, "method": {"name": "r²SCAN supercell at one k-point, searched from several starting structures in PBEsol, relaxed in VASP, given its energies by single points in our DFT code, corrected for its size, and set against HSE06's band edges", "program": "VASP 6.6.1 for the supercells' structures, with our DFT code for their energies, our DFT code for the band edges and the permittivity, and pydefect 0.10.1 for the correction", "known_error": "This sort of defect wasn't checked systematically, but donors' levels deeper than 0.1 eV were 0.4 eV from measured ones on average, and anion vacancies' 0.6 eV; formation energies were 0.5 eV off for Schottky and Frenkel pairs, nearly all in halides, and a like calculation of neutral oxygen vacancies was 0.8 eV off. All those tests but the oxygen vacancies' had VASP's energies for the supercells, and not our DFT code's. The cells weren't relaxed again in our DFT code, which would usually change the energies only slightly. A capture's relaxation and emission peak are more sensitive to that."}, "notes": ["Charges from +4 to 0 were calculated, in a supercell of 72 atoms whose images lie 10.0 Å apart. There, at one mean-value k-point, away from Γ, VASP relaxed 19 defect structures with PBEsol, and then, with r²SCAN, the best at each charge that the defect held. A relaxation stops, often at its first step in the second functional, once it is predicted to gain under 4 meV more in the first or 8 meV in the second, and that gain is counted. One that runs out of steps may have up to 50 meV left. The size correction (after Kumagai and Oba) uses a static permittivity of 5.1 to 9.1 by axis.", "The remaining notes are on the crystal's structure and ground state.", "The gap in r²SCAN is typically 20 to 30% too narrow, by our tests."], "caution": "Some of these results are doubtful; see the notes after them.", "structure": {"cell": {"a": 4.734, "b": 8.421, "c": 7.083, "beta": 114}, "sites": [["Sn", "2a", 0, 0, 0], ["S", "4e", 0.3432, 0.1589, 0.7092], ["O", "4e", 0.0859, 0.0769, 0.7522], ["O", "4e", 0.2746, 0.1619, 0.2107], ["O", "4e", 0.3693, 0.6511, 0.581]], "relaxed_in": "r²SCAN", "starting_structure": "a guess, made by putting other elements into another crystal's structure, and relaxing or resizing it with learned potentials"}, "values": {"host_band_gap_eV": 4.38, "stable_charges": [4, 3, 2, 0], "further_charges_may_be_stable": true, "transition_levels": [{"charges": "+4/+3", "above_valence_band_eV": 0.23, "below_conduction_band_eV": 4.15}, {"charges": "+3/+2", "above_valence_band_eV": 0.35, "below_conduction_band_eV": 4.03}, {"charges": "+2/0", "above_valence_band_eV": 2.09, "below_conduction_band_eV": 2.29}], "formation_energy_with_fermi_level_at_valence_band_top_eV": {"+4": -1.09, "+3": -0.86, "+2": -0.51, "+1": 2.15, "0": 3.67}, "formation_energy_with_fermi_level_in_mid_gap_eV": 3.67, "growth_for_these_energies": {"favours_the_defect": "most", "chemical_potentials_from_elements_at_0_K_eV": {"Sn": -2.16}, "in_equilibrium_with": ["the phases into which the crystal would decompose, in its place", "elemental S", "solid SnO₂ from the Materials Project", "solid Sn(SO₄)₂ from the Materials Project"]}, "unpaired_electrons": {"+4": 0, "+3": 1, "+2": 0, "0": 0}, "capture_of_a_carrier": {"charge_before": 3, "captures": "electron", "zero_phonon_line_eV": 4.03, "relaxation_energy_eV": 1.07, "mean_phonon_energy_meV": 58, "huang_rhys_factor": null, "classical_barrier_to_nonradiative_capture_eV": 2.03, "emission_peak_if_radiative_eV": 2.95, "emission_width_at_300_K_eV": 0.65}}, "ground_state": {"method": "r²SCAN", "program": "our DFT code", "energy_above_hull_meV_per_atom": 53, "magnetic_order": "none"}, "notes_on_the_results": {"notes": ["Aligned by the mean electrostatic potential, HSE06's valence-band top lies 0.66 eV below r²SCAN's, and its conduction-band bottom 0.24 eV above r²SCAN's, whose gap is 3.48 eV with the supercell's settings. These values leave out spin–orbit coupling, which hardly changes the ground state's gap. Unless it is said below, a deep level stays put while those edges move, so its depth changes by that edge's shift.", "The formation energies and levels are from single points in our DFT code with r²SCAN, at the same k-point, on the structures that VASP relaxed: the perfect cell's and the defect's at charges of +4, +3, +2, +1 and 0. The elements' energies are our DFT code's too, as the chemical potentials are. The structures, the spins, the orbitals that decide which states count and the relaxation that follows a capture are VASP's. So are r²SCAN's own gap and band edges above, and the energy by which the perfect crystal traps a carrier, which therefore compares only roughly with the energies here.", "The level (+2/0) takes more than one electron at once (negative U), and there the charge +1 lies 0.58 eV higher.", "At a charge of +2, it has 4 O at 2.35 to 2.56 Å and 2 S at 2.73 to 2.81 Å. At a charge of +3, with one unpaired electron and 41% of the atoms' spin on one Sn and one S, it has 5 O at 2.32 to 2.77 Å and 2 S at 2.62 to 2.68 Å. At a charge of +4, it has 4 O at 2.18 to 2.61 Å and 2 S at 2.52 Å. At a charge of 0, it has 4 O at 2.21 to 2.65 Å, and one O atom has moved 1.9 Å off its site.", "These energies put the crystal 53 meV per atom above its competing phases of other formulas, so it is taken as level with them, which narrows the chemical potentials' range or fixes them. From its element at 0 K, whatever else that would form, it costs 2.16 eV less.", "At a charge of +3 the defect can capture an electron from the conduction-band bottom, which frees 4.03 eV. The atoms then move, by 7.3 amu^½ Å in mass-weighted distance, and give 1.07 eV to phonons, so the emission peaks at 2.95 eV. Of that relaxation, 0.30 eV is the correction for the cell's size, mostly for the ions' polarisation beyond it. The motion and its forces are only those within the cell. By the forces that set off that motion, the phonons' mean energy is 58 meV, and so the Huang–Rhys factor is 19. That makes the band 0.59 eV wide at half its height in the cold, and 0.65 eV at 300 K. The two states' parabolas cross 2.0 eV up, which is the classical barrier to capture without light. Any error in HSE06's gap passes into these energies. Stiff modes rule the phonons' mean energy, and far softer ones the atoms' motion, so that Huang–Rhys factor can't be trusted. The electron is taken from its band's edge, though by this method it first traps itself in this crystal, by 0.78 eV, which would lower the zero-phonon line by as much. In our tests in GaN, this method's emission peaks were 0.15 to 0.9 eV too low.", "No run was made at a negative charge, since the search stops where PBEsol shows no level of the defect's own for more electrons, so such a state isn't ruled out. That near the valence-band top, and at so high a charge, (+4/+3) may not lie in the gap at all, given the error of the correction for the cell's size.", "O₂ is taken as no richer than at 1000 K and 1 bar, and all else is at 0 K. With the Fermi level less than 0.29 eV above the valence-band top its energy is below zero, so it would form until it had pushed the Fermi level back. No growth is in equilibrium with so unstable a crystal. Its own atoms' chemical potentials are on average 0.05 eV higher than those that are used, and one element's may be many times that, which would shift the formation energies, but not the levels.", "The size correction reaches 5.2 eV, so the energy at a charge of +4, +3 and +2 is less sure. The level (+4/+3) lies inside r²SCAN's own valence band, and would leave the gap if it moved with that edge to HSE06's. The level (+3/+2) lies inside r²SCAN's own valence band, and would leave the gap if it moved with that edge to HSE06's. By this method, the last hole at a charge of +4 and +3 is bound hardly more deeply, if at all, than one that traps itself in the perfect crystal, which gains 1.05 eV with its self-interaction avoided. So it may belong or pass to the host, and those charges may not be stable. The charge +3 is stable by only 0.06 eV, which is within this method's error, so it may not be stable at all. Each charge's spin was chosen at a k-point that splits degenerate levels, and in PBEsol unless another came close there, so a higher one may be the true one. Only its likeliest places were calculated, so a lower one may have been missed. Only the nearest neighbours are listed, so longer bonds may be left out. HSE06 often makes so wide a gap too narrow, by a few tenths of an eV or, in the widest, by over 2 eV, so levels may lie further from one edge or both than is given, and one just inside the true gap may be missed. The edges' error also passes into the formation energies of charged states, and of those with a shallow or localised carrier."]}, "run_times": {"this_property": ["Our DFT code, r²SCAN single point (18 atoms, 40 k-points): 17 s on 4 vCPUs (Intel Xeon).", "Our DFT code, HSE06 single point with band energies (18 atoms, 24 k-points, bands at 2 k-points): 40 s on 16 vCPUs (AMD EPYC).", "Our DFT code, r²SCAN single point with band energies (18 atoms, 72 k-points, bands at 4 k-points): 32 s on 4 vCPUs (Intel Xeon).", "Our DFT code, r²SCAN DFPT Γ-point phonons, permittivity and Born charges with their ground state (18 atoms, 40 k-points, further k-points of its own for the field's response): 29 s on 16 vCPUs (AMD EPYC).", "pydefect, finite-size charge corrections, 21 runs: 2 to 4 s each on 4 vCPUs (AMD EPYC), summing to 62 s.", "Our DFT code, r²SCAN single point, 6 runs (1 k-point): from 13 s (73 atoms) to 92 s (73 atoms, spin-polarised, charged cell) on 4 vCPUs (Intel Xeon), summing to 4.7 min.", "Its runs, timed or not, include those on the perfect crystal, and any on an element, but not those behind its hull of competing phases."]}}